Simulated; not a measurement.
{"formula": "TlYS2", "space_group": "R-3m", "property": "spin–orbit splittings at the band edges", "method": {"name": "r²SCAN with spin–orbit coupling", "program": "dft", "known_error": "In our tests on 11 semiconductors with no atom heavier than tellurium, r²SCAN's split-off energies were typically 5% under the measured ones (in Carrier and Wei, arXiv:cond-mat/0403409), while its gaps are usually too narrow, and its spin splittings have had only one test against measurement (Sakano et al., arXiv:1205.3005)."}, "notes": ["The bands, and so the gap, were made self-consistent with spin–orbit coupling, with no atom moved.", "The crystal has an inversion, which with time reversal keeps every level twofold, so no band's spins are split.", "Coordinates of k are in the reciprocal axes of the conventional cell.", "The remaining notes are on the crystal's structure and ground state.", "The gap in r²SCAN+rVV10 is typically 20 to 30% too narrow, by our tests.", "With spin–orbit coupling a gap in r²SCAN+rVV10 is usually too narrow, so it needn't be nearer the real one than the gap without."], "structure": {"cell": {"a": 3.994, "c": 22.37}, "sites": [["Tl", "3a", 0, 0, 0], ["Y", "3b", 0, 0, 0.5], ["S", "6c", 0, 0, 0.2334]], "relaxed_in": "r²SCAN+rVV10", "starting_structure": "a calculated one from the Materials Project"}, "values": {"r²SCAN_gap_without_the_coupling_eV": 1.78, "r²SCAN_gap_with_the_coupling_eV": 1.64, "valence_top_at": "zone-boundary point k = (0, 0, 1.5)", "conduction_bottom_at": "zone-boundary point k = (0, 0.5, 1)", "valence_spin_splitting_meV": 0, "valence_spin_splitting_coefficient_α_eV_Å": 0, "conduction_spin_splitting_meV": 0, "conduction_spin_splitting_coefficient_α_eV_Å": 0}, "ground_state": {"method": "r²SCAN+rVV10", "program": "dft", "energy_above_hull_meV_per_atom": 0, "magnetic_order": "none"}, "notes_on_the_results": {"notes": ["Without the coupling, neither edge is a threefold level that lies clear of the other bands, so no split-off energy is given.", "The remaining notes are on the crystal's structure and ground state.", "An estimate puts this formula's other structure higher. It rests on a stored DFT result in the DFT code's r²SCAN, shifted by a fit to the scale of the DFT code's r²SCAN+rVV10. Only the shift depends on a structure that a learned potential relaxed."]}, "run_times": {"this_property": ["r²SCAN single point, 2 runs (4 atoms): 3 s (100 k-points) and 6 s (400 k-points) on 4 vCPUs (AMD EPYC).", "r²SCAN single point with band energies, 3 runs (4 atoms, 100 k-points): from 5 s (bands at 19 k-points) to 7 s (bands at 80 k-points) on 4 vCPUs (AMD EPYC), summing to 18 s.", "r²SCAN+SOC single point with band energies (4 atoms, 100 k-points, with a search for the band edges over many further k-points): 6 s on 16 vCPUs (AMD EPYC).", "Together these used 3.4 vCPU-minutes."]}}